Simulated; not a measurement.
{"property": "structure and energy of a dislocation's core", "host": "Nb", "host_structure": "bcc", "dislocation": "1/2⟨111⟩ 71° mixed dislocation", "burgers_vector": "1/2⟨111⟩, 2.83 Å long", "line": "⟨111⟩", "glide_plane": "{110}", "series": "The 1/2⟨111⟩ 71° mixed dislocation by host and by form, and the dislocations of Nb.", "cell": "A periodic cell of 203 atoms, 2.8 Å long along the line, has two straight dislocations of opposite sign. Each lies 23 Å from the nearest other, and the cell was strained to cancel its mean normal stresses across the line, which leaves shear stresses of up to 0.1 GPa.", "method": "Plane-wave PAW DFT, at 0 K, with no vibrations or spin–orbit coupling. Every run has a cutoff of 330 eV (the middle of its fade, and below the program's default for many elements) and Gaussian smearing of 0.25 eV. PBEsol relaxed the structures, at its own lattice. The values in r²SCAN and RPBE are single points on those, scaled to each one's own volume. Each supercell's energy follows the DFT code's search for lower electronic states, magnetic ones included. Forces are under 0.005 eV/Å on a 1×1×6 k-mesh that is shifted by a quarter step. The final energies are on nine shifted meshes, of 1×1×14 in PBEsol, r²SCAN and RPBE. Their mean stands for one with 3×3 points across the line, and twice as many along it as each has.", "search": "Classical potentials, fitted to other crystals of this sort or to this one, relaxed 60 starts from elasticity, some after heating. DFT relaxed 2 of their lowest results. Only neutral cells of this period were tried.", "definition": "Energies are for each Å of one dislocation, as the mean of the two. The excess is over the same atoms in the perfect crystal, and depends on this cell. The core's energy is that less the array's anisotropic elastic energy, such that a lone dipole of width d along x has 2 E_core + 2 K ln(d/b). So it depends on the choice of b as the core's radius. The excess volume is the cell's over the crystal's for the same atoms, at the crystal's length along the line. It includes the change that would cancel the final meshes' mean normal stresses across the line, by linear elasticity.", "known_errors": "Three cores were compared with electron micrographs, within a check that failed on semiconductors. r²SCAN makes Al's Lomer core compact, as seen. In PBEsol, Ti's prismatic edge is 7% too narrow, and the partials of Al's 60° dislocation are 24% too far apart (18–36% by other fits, with 30% allowed). Energies, bond lengths and all other cores, including every bcc one, are unchecked. In 24 cores of bcc metals, a cell with about a third fewer atoms changed the core's energy by 0.02 eV/Å (4%) on average. Those tests of size had coarser k-meshes. The structure and its widths are from the relaxation's coarse mesh. In 58 tests of r²SCAN, PBEsol and RPBE on small cells, these settings gave forces within 0.5% of those at 600 eV with the default cores.", "excess_energy_eV_per_ang": {"PBEsol": 0.65, "r²SCAN": 0.588, "RPBE": 0.61}, "agreement": "They span 0.062 eV/Å, or 10% of their mean size.", "in_PBEsol": {"core_energy_eV_per_ang": 0.383, "elastic_energy_eV_per_ang": 0.267, "prefactor_K_eV_per_ang": 0.165, "excess_volume_ang3_per_ang": 1.2, "crystal": {"lattice_ang": {"a": 3.273}, "stiffness_GPa": {"C11": 262, "C12": 141, "C44": 14}}}, "structure_in_PBEsol": {"about": "z is along the line, and y normal to {110}. The atoms nearest to a core are given as element, x, y and z in Å from its middle, and Löwdin charge in e (less the cell's mean).", "cell_ang": [[38.75, 0.0, -0.47], [1.29, 32.47, 0.46], [0.0, 0.0, 2.83]], "one of the two cores": {"atoms_unlike_the_crystal's_by_common_neighbour_analysis_in_2.83_ang_of_line": {"other": 4}, "least_and_greatest_Voronoi_volume_percent_over_the_crystal's": [-4.1, 10.0], "x_ang_at_which_the_edge_component's_slip_reaches_10_25_50_75_and_90_percent": [-6.9, -3.2, 0.0, 3.2, 6.7], "atoms": ["Nb -1.16 -0.55 2.70 -0.03", "Nb 1.21 -0.54 0.83 -0.03", "Nb -1.46 1.96 1.15 0.03", "Nb 1.54 1.97 2.38 0.03", "Nb 0.03 -2.94 1.76 0.00", "Nb -3.57 -0.30 1.86 -0.01", "Nb 3.63 -0.27 1.65 -0.01", "Nb -2.55 -2.83 0.89 0.00", "Nb 2.62 -2.81 2.64 0.00", "Nb 0.04 4.19 0.34 0.00", "Nb -4.37 2.15 0.12 0.01", "Nb 4.45 2.17 0.57 0.01", "Nb -2.78 4.26 2.12 0.01", "Nb 2.85 4.27 1.41 0.01"]}}, "run_times": ["PBEsol relaxations of a clean dipole's atoms and cell, in the DFT code, 2 runs (203 atoms): 70 to 77 s each on one H200.", "PBEsol single point of a clean dipole, with a search for lower electronic states, in the DFT code, 9 runs (203 atoms): 41 to 60 s each on one H100.", "r²SCAN single point of a clean dipole, with a search for lower electronic states, in the DFT code, 9 runs (203 atoms): 70 to 93 s each on one H100.", "RPBE single point of a clean dipole, with a search for lower electronic states, in the DFT code, 9 runs (203 atoms): 43 to 49 s each on one H100."]}